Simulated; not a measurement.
{"property": "core-level binding energies and their shifts (XPS)", "molecule": "AlMe3", "molecule_name": "trimethylaluminium", "structure_from": "One conformer of a single free molecule, which r²SCAN+rVV10 in our DFT code relaxed from the learned potential OrbMol's. Some such vapours are largely dimers, and some of these compounds may never have been made.", "series": ["Core levels of the methylaluminium chlorides, as free molecules, changing the number of Cl", "Core levels of compounds of Al, as free molecules, changing the ligands", "Core levels of the compounds MMe3, as free molecules, changing the central atom M"], "definition": "A binding energy is the energy that takes one electron out of that atom's core shell, with the other electrons relaxed and the nuclei held, as in the main line of an X-ray photoelectron spectrum (XPS). It counts from the vacuum level. A shift is this line less the other, so that a positive one is a higher binding energy. Its initial-state part is the change in the depth of the shell's Kohn–Sham level without a hole, and its final-state part is the rest, which is negative where the hole is better screened. Satellites, multiplets and vibrations are left out.", "method": "Plane-wave PAW DFT in VASP 6.6.1, in r²SCAN, HSE06, RPBE and PBEsol, all on that one structure, with a cutoff of 450 eV, real-space projectors, Gaussian smearing of 0.05 eV and a cube 15 Å wide, with the Coulomb kernel cut off. The PAW files are Al_GW, C and H. Each energy is the difference of two self-consistent total energies, with and without the hole (ΔSCF). The hole is spherical and has no spin, and the rest of the core is frozen. The runs have no spin. The electron leaves the molecule. With a hole the bands' fillings are held, with few or no empty bands, so VASP's warnings of too few bands and of their order are expected. The energy is minimised until a step gains under 3 meV, or for at most 40 steps (twice, if those still gain over 30), in PBEsol from the ground state's orbitals, and then in each other functional from the last one's. That aims at the state which grows out of the ground state, though where the hole pulls an empty level down, electrons can drift into it. Charges are Bader's, from critic2, and count the hole's own. They're only a rough guide to a shift, since a hole makes its atom's basin swell, and the border between two atoms of one element moves easily.", "scale": "The calculation gives only differences, so each functional is made to match one measured line of each element, which no shift depends on: Al 2p3/2 at 72.7 eV from the Fermi level in aluminium (as given by Preobrajenski et al., 2021), with HSE06 made to match r²SCAN on AlCl3 gas instead; C 1s at 290.84 eV in CH4 gas (as given by Wang and Chong, 2025). ", "known_errors": "Our lab check was on free molecules. r²SCAN missed 90 measured shifts between two gases or two atoms of one by 0.14 eV on average, or 7% of their mean size (HSE06 by 0.16 eV, RPBE by 0.21 eV and PBEsol by 0.17 eV), and by 0.8 at most, and had the right sign in 86 of the 86 of 0.2 eV or more. That met our own marks. It didn't cover all of this molecule's elements. The scale of Al is set in a metallic crystal, and carries over to other materials less well. On such scales r²SCAN's binding energies of gases were off from measurements by -0.1 to +0.1 eV for Sn, -1.2 to -0.3 eV for Ti, -1.1 to -0.3 eV for Cr, +0.3 to +0.4 eV for Fe and +0.2 to +0.9 eV for Co (at most 0.3%), and no other element was tested. A distance between such a line and another element's has that error too, and shifts between like compounds should be surer. On the molecules by which we chose the PAW files, r²SCAN's shifts differed on average from those of all-electron PySCF, whose whole core relaxes, by 0.15 eV for Al (6%; 6 molecules; 0.09 eV in the final-state part alone) and 0.05 eV for C (1%; 10 molecules; 0.03 eV in the final-state part alone). A line also depends on its structure: bonds 0.02 Å shorter moved one molecule's Hf 4f by 0.22 eV.", "second_code": "PySCF repeated the shifts on the same structures, also with a spherical hole that has no spin, but always in the line's own shell, and with the whole core relaxed. Its r²SCAN has all electrons, scalar relativity (X2C), and Dyall's triple-zeta basis, with its core functions on the hole's atom. That missed 84 of our check's measured shifts by 0.14 eV on average, or 7%, where VASP's r²SCAN missed them by 0.13. Its CCSD(T) correlates the valence of a Hartree–Fock state, in which our own script holds the hole as a fixed potential. It has no relativity, and def2-TZVP, which is uncontracted on the hole's atom. That missed 59 of our check's measured shifts by 0.07 eV on average, or 3%, where VASP's r²SCAN missed them by 0.10.", "lines": [{"line": "Al 2p3/2", "atom": "Al1", "which_is": "Al bonded to 3 C", "atoms_like_it_with_itself": 1, "bond_lengths_ang": {"C": [1.95, 1.95, 1.95]}, "binding_energy_eV": {"r²SCAN": 79.34, "HSE06": 79.3, "RPBE": 79.28, "PBEsol": 79.32}, "shifts": [{"from": "free AlCl3's Al bonded to 3 Cl", "eV": {"r²SCAN": -3.3, "HSE06": -3.34, "RPBE": -3.11, "PBEsol": -3.09}, "initial-state_part_in_r²SCAN_eV": -3.39, "final-state_part_in_r²SCAN_eV": 0.09}], "that_shift_in_PySCF": {"eV": {"r²SCAN": -3.19, "CCSD(T)": -3.2}}, "in_r²SCAN": {"bader_charge_without_and_with_the_hole_e": [2.25, 2.28]}}, {"line": "C 1s", "atom": "C2", "which_is": "C bonded to 3 H and Al", "atoms_like_it_with_itself": 3, "bond_lengths_ang": {"H": [1.09, 1.09, 1.1], "Al": [1.95]}, "binding_energy_eV": {"r²SCAN": 289.45, "HSE06": 289.48, "RPBE": 289.44, "PBEsol": 289.54}, "shifts": [{"from": "free CH4's C bonded to 4 H", "eV": {"r²SCAN": -1.39, "HSE06": -1.36, "RPBE": -1.4, "PBEsol": -1.3}, "initial-state_part_in_r²SCAN_eV": -0.5, "final-state_part_in_r²SCAN_eV": -0.89}], "that_shift_in_PySCF": {"eV": {"r²SCAN": -1.4, "CCSD(T)": -1.41}}, "in_r²SCAN": {"bader_charge_without_and_with_the_hole_e": [-0.77, -1.38]}}], "agreement_of_the_functionals": {"shifts_whose_sign_they_agree_on": 2, "shifts_whose_sign_they_disagree_on": 0, "their_mean_span": "0.18 eV, or 8% of the shifts' mean size"}, "structure": {"about": "In Å. The atoms with lines are numbered.", "atoms": ["Al1 0.00 0.00 0.00", "C2 0.61 1.55 1.03", "C -1.91 -0.38 -0.15", "H -2.14 -1.37 0.25", "H -2.22 -0.42 -1.20", "H -2.55 0.34 0.36", "H 0.22 1.51 2.05", "H 0.22 2.48 0.60", "H 1.69 1.64 1.08", "C 1.30 -1.16 -0.87", "H 1.99 -1.60 -0.14", "H 0.86 -1.98 -1.44", "H 1.94 -0.60 -1.57"]}, "run_times": ["a molecule's ground state and core hole in PySCF, in r²SCAN, 2 runs (13 atoms): 89 to 95 s each on 16 vCPUs (AMD EPYC).", "a molecule's ground state and core hole in PySCF, in CCSD(T), 2 runs (13 atoms): 265 to 329 s each on 16 vCPUs (AMD EPYC, Intel Xeon)."]}